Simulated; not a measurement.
{"formula": "BaSrSi", "space_group": "P4/nmm", "property": "relaxed structure and formation energy", "method": {"name": "r²SCAN", "program": "dft", "known_error": "On alloys and other crystals with few anions or none in our tests, it missed measured formation enthalpies by 0.05 eV per atom and volumes by 1.5% on average. Its competing phases and elements may have used any of our builds. Put on one zero, their energies agreed within 0.13 meV per atom in nine of ten, but about one magnetic run in fifty ended in another state."}, "notes": ["A learned potential took the relaxation's first steps, and DFT finished it. No distortion of lower symmetry was looked for, except any that an order of spins or orbitals brings, so the crystal may be unstable against one.", "The hull is built from a list of measured and predicted phases of these elements, in the same method. Most of those were relaxed by a learned potential and then loosely by DFT, which in a few left the potential's cell as it was.", "The formation energy is relative to bcc Ba, fcc Sr (ferromagnetic in r²SCAN, unlike the real metal; the moments lower that metal by about 8 meV per Sr atom) and diamond Si."], "caution": "Some of these results are doubtful; see the notes after them.", "values": {"formation_energy_eV_per_atom": -0.438, "energy_above_hull_meV_per_atom": 37, "cohesive_energy_eV_per_atom": 3.27, "band_gap_eV": 0.08, "gap_is_direct": true, "least_direct_gap_eV": 0.08, "density_g_per_cm3": 3.76, "volume_Å3_per_atom": 37.26, "magnetic_order": "none", "dimensions_of_bonding": 3, "is_polar": false, "nearest_neighbours_Å": {"Sr–Si": 3.21, "Ba–Si": 3.23}, "neighbours": {"Ba": "5 Si (1 at 3.23 and 4 at 3.89 Å) and 4 Sr at 4.00 Å", "Sr": "4 Si at 3.21 Å, 4 Sr at 3.71 Å and 4 Ba at 4.00 Å", "Si": "4 Sr at 3.21 Å and 5 Ba (1 at 3.23 and 4 at 3.89 Å)"}, "lowest_mixture_of_other_formulas": [{"formula": "BaSr3Si2", "space_group": "Pmc2_1", "share_of_atoms": 0.667, "formation_energy_eV_per_atom": -0.465, "structure_is_from": "Alexandria"}, {"formula": "Ba2Si", "space_group": "Pnma", "share_of_atoms": 0.333, "formation_energy_eV_per_atom": -0.448, "structure_is_from": "the Materials Project"}], "energy_above_that_mixture_meV_per_atom": 21}, "structure": {"origin_choice": 2, "cell": {"a": 5.252, "c": 8.106}, "sites": [["Ba", "2c", 0.25, 0.25, 0.373], ["Sr", "2a", 0.75, 0.25, 0], ["Si", "2c", 0.25, 0.25, 0.7717]], "relaxed_in": "r²SCAN", "before_relaxation": {"source": "a calculated one from the Alexandria database", "space_group": "P4/nmm", "origin_choice": 2, "cell": {"a": 5.249, "c": 8.151}, "sites": [["Ba", "2c", 0.25, 0.25, 0.3736], ["Sr", "2a", 0.75, 0.25, 0], ["Si", "2c", 0.25, 0.25, 0.7708]]}}, "notes_on_the_results": {"notes": ["With a gap as narrow as this crystal's, r²SCAN can put the wrong valley lowest, as it does in Ge.", "The crystal lies 37 meV per atom above another structure of this formula, one built by analogy with a form of BaCaSi, in space group Pnma. That structure has a formation energy of −0.475 eV per atom and 36.1 Å³ per atom, and is listed with 12 atoms in its primitive cell. On its own mesh of k-points, that structure's gap is 0.1 eV in r²SCAN (a full calculation, which looks between those k-points, may find it up to 1 eV narrower, or closed).", "The relaxed crystal is itself among the listed phases, one built by analogy with a form of BaMgSi.", "No moments survive from a start with parallel spins.", "The band gap is direct, at Γ.", "In r²SCAN, a gap as narrow as this crystal's is often half the real one, or less."]}, "run_times": {"relaxation_and_ground_state": ["The learned potential PET-MAD, first guess at the structure, which DFT may not use (6 atoms): 9 s on 4 vCPUs (Intel Xeon).", "r²SCAN single point, 3 runs (6 atoms): from 6 s (36 k-points, spin-polarised) to 8 s (150 k-points, spin-polarised, light settings) on 4 vCPUs (AMD EPYC), summing to 21 s.", "r²SCAN relaxation (6 atoms, 245 k-points, 6 steps): 16 s on 4 vCPUs (AMD EPYC).", "r²SCAN relaxation (6 atoms, 384 k-points, 3 steps): 9 s on 16 vCPUs (AMD EPYC).", "r²SCAN single point with band energies, 3 runs (6 atoms, 192 k-points): from 8 s (bands at 8 k-points) to 15 s (bands at 123 k-points) on 4 vCPUs (AMD EPYC), summing to 31 s.", "Together these used 7.5 vCPU-minutes."]}}